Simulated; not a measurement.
{"formula": "Ti4AlCN2", "space_group": "P6_3/mmc", "property": "Bader charges", "method": {"name": "r²SCAN, with Bader's analysis of the density", "program": "our DFT code", "known_error": "In our tests on over 100 crystals, our DFT code's and VASP's mean charges of an element differed by 0.01 e in the median, and by about 0.3 e at most, in perchlorates, where our DFT code's match a calculation with all the electrons."}, "notes": ["Sites are numbered by element in the order of the structure's list, and are given only where an element's atoms differ by 0.05 e or more.", "A Bader charge is not an oxidation state: in a salt it's usually smaller, and in an alloy it also counts how the atoms share the space.", "Our own script averages the atoms' charges, and gives any maximum of the density on a bond between two like atoms of a non-metal or metalloid to those atoms.", "Electrons between the atoms, as in an electride, count as an atom's unless the density has a maximum there."], "structure": {"cell": {"a": 3.003, "c": 23.45}, "sites": [["Ti", "4e", 0, 0, 0.1551], ["Ti", "4f", "1/3", "2/3", 0.0528], ["Al", "2c", "1/3", "2/3", 0.25], ["C", "2a", 0, 0, 0], ["N", "4f", "1/3", "2/3", 0.6068]], "relaxed_in": "r²SCAN", "starting_structure": "a calculated one, made by putting other elements into a structure from the Materials Project or the Crystallography Open Database and relaxing it with the learned potential PET-OMat"}, "values": {"mean_charges_e": {"Ti": 1.6, "Al": -0.84, "C": -1.9, "N": -1.82}, "charges_of_unlike_sites_e": {"Ti1": 1.39, "Ti2": 1.8}, "mean_basin_volumes_Å3": {"Ti": 8.9, "Al": 21.0, "C": 12.1, "N": 11.3}}, "ground_state": {"method": "r²SCAN", "program": "our DFT code", "energy_above_hull_meV_per_atom": 9, "magnetic_order": "none"}, "run_times": {"this_property": ["Our DFT code, r²SCAN single point with Bader charges (16 atoms, 768 k-points): 29 s on 4 vCPUs (AMD EPYC)."]}}